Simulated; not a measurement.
{"formula": "C2H4K2N8O2", "space_group": "P2_1/c", "property": "refractive index and optical absorption", "method": {"name": "r²SCAN+rVV10 by independent particles, moved to HSE06's gap, without excitons, local fields, phonons or spin–orbit coupling", "program": "dft", "known_error": "In our tests on 54 crystals with direct gaps over 1.2 eV, it missed the refractive index measured below the gap by 3% on average, while Abbe numbers were about a quarter too high, and absorption near the edge was often only half the measured."}, "notes": ["Local fields, which are strong in a molecule or a molecular ion, would lower the index most along its bonds, and can halve the birefringence, though they hardly changed a carbonate's.", "Coordinates of k are in the reciprocal axes of the conventional cell.", "The remaining notes are on the crystal's structure and ground state.", "The gap in r²SCAN+rVV10 is typically 20 to 30% too narrow, by our tests."], "values": {"refractive_index_at_long_wavelengths": 1.67, "electronic_permittivity": 2.8, "refractive_index_at_589_nm": 1.7, "refractive_index_at_589_nm_by_polarisation": {"at 13° from a": 1.56, "at 15° from c": 1.76, "along b": 1.78}, "birefringence_at_long_wavelengths": 0.202, "birefringence_at_589_nm": 0.22, "abbe_number": 36, "onset_of_direct_absorption_at_1_per_μm_eV": 5.62, "onset_above_band_gap_eV": 0.17, "onset_of_direct_absorption_at_10_per_μm_eV": 5.62, "direct_absorption_at_589_nm_per_μm": 0, "efficiency_of_an_ideal_solar_cell_0.5_μm_thick_by_direct_absorption_percent": 0.0}, "structure": {"cell": {"a": 3.773, "b": 11.276, "c": 9.631, "beta": 92.49}, "sites": [["K", "4e", 0.2409, 0.0961, 0.1674], ["C", "4e", 0.0831, 0.5574, 0.9948], ["O", "4e", 0.2755, 0.0802, 0.8749], ["N", "4e", 0.1129, 0.6171, 0.8758], ["N", "4e", 0.2267, 0.6176, 0.1031], ["N", "4e", 0.2798, 0.7175, 0.9124], ["N", "4e", 0.3458, 0.7174, 0.0474], ["H", "4e", 0.1391, 0.0989, 0.7881], ["H", "4e", 0.4229, 0.1515, 0.8904]], "relaxed_in": "r²SCAN+rVV10", "starting_structure": "a calculated one from the Materials Cloud three-dimensional crystals database, as copied in the data set Massive Atomic Diversity"}, "ground_state": {"method": "r²SCAN+rVV10", "program": "dft", "energy_above_hull_meV_per_atom": 174, "magnetic_order": "none"}, "notes_on_the_results": {"notes": ["Every transition is moved up by 0.94 eV, which makes the least direct gap 5.62 eV, as in HSE06. The band gap in HSE06 is 5.46 eV, and without phonons nothing is absorbed between the two.", "The transition across r²SCAN+rVV10's least direct gap, at the zone-boundary point k = (0.5, 0, 0), is allowed: its Kane energy 2|p|²/m is 1.75 eV, as a mean over polarisations. Several states lie at each end, and the Kane energy is summed over those at one end.", "Some polarisation reaches 1 per μm at 5.62 eV, and at 6.34 eV all of them do, a spread of 0.71 eV. The first polarisation lies along b and the last along b, 0° apart. In between, the strongest absorption falls back to 1.7 per μm, at 6.32 eV.", "Up to 13 eV, the mean ε₂, smoothed, has 5 peaks, of which the lowest in energy and the most prominent are 3.2 at 5.8 eV, 2.8 at 6.5 eV, 3.3 at 7.7 eV and 2.6 at 8.2 eV.", "The onsets share the error of HSE06's gap. In our tests on crystals other than halides to which it gave 4 to 6 eV, HSE06 missed 14 measured band gaps by 0.4 eV on average, nearly always too narrow, and 28 edges of absorption by as much, either way."]}, "run_times": {"this_property": ["HSE06 single point with band energies (36 atoms, 12 k-points, bands at 4 k-points): 39 s on 16 vCPUs (AMD EPYC).", "r²SCAN+rVV10 single point with independent-particle optics, 2 runs (36 atoms, 48 k-points): 22 s (1 k-point for the optics, 62 empty bands) and 4.9 min (95 empty bands) on 16 vCPUs (AMD EPYC).", "Together these used 95 vCPU-minutes."]}}